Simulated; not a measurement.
{"formula": "NaBeGaCl4", "space_group": "P2_1/m", "property": "band gap", "method": {"name": "HSE06, without phonons or spin–orbit coupling, but for the values that name the coupling", "program": "dft"}, "notes": ["HSE06's band edges were sought on its k-mesh, at points where the ground state's bands lie at or near their edges, and where its own levels pointed to a narrower gap. So a place that symmetry doesn't fix is usually taken from those bands, and is only rough.", "Coordinates of k are in the reciprocal axes of the conventional cell."], "values": {"band_gap_eV": 5.14, "gap_type": "indirect", "valence_top_at": "near k = (0, 0.33, 0.5)", "conduction_bottom_at": "Γ", "least_direct_gap_eV": 5.39, "least_direct_gap_at": "near k = (0.01, 0.37, 0.48)", "band_gap_with_spin_orbit_eV": 5.13}, "structure": {"cell": {"a": 6.487, "b": 6.649, "c": 8.107, "beta": 108.09}, "sites": [["Na", "2e", 0.2291, 0.25, 0.0636], ["Be", "2e", 0.7727, 0.25, 0.1872], ["Ga", "2e", 0.2578, 0.25, 0.5989], ["Cl", "2e", 0.5957, 0.25, 0.3501], ["Cl", "2e", 0.5859, 0.25, 0.9337], ["Cl", "4f", 0.0262, 0.5065, 0.77]], "relaxed_in": "r²SCAN", "starting_structure": "a calculated one from the Alexandria database"}, "ground_state": {"method": "r²SCAN", "program": "dft", "energy_above_hull_meV_per_atom": 73, "band_gap_eV": 4.53, "magnetic_order": "none"}, "notes_on_the_results": {"notes": ["The gap with spin–orbit coupling is HSE06's, less the 0.01 eV that the coupling takes from the gap in r²SCAN on this structure."], "on_the_method": {"known_error": "In our tests on ten ionic halides to which it gave 4 to 6 eV, HSE06 was 1.1 to 2.6 eV narrower than the measured band gap."}}, "run_times": {"this_property": ["HSE06 single point with band energies (14 atoms, 3×3×3 k-mesh, bands at 11 k-points): 37 s on 16 vCPUs (Intel Xeon).", "r²SCAN+SOC single point with band energies (14 atoms, 30 k-points, with a search for the band edges over many further k-points): 20 s on 16 vCPUs (Intel Xeon).", "Together these used 15 vCPU-minutes.", "Of these, the runs added for a study of the band edges with spin–orbit coupling (methods run: r²SCAN+SOC) used 5.3 vCPU-minutes.", "A calculation may also rest on runs that weren't added for it."]}}